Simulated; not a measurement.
{"formula": "CH14CoN11O7", "space_group": "I4_1md", "property": "relaxed structure and formation energy", "method": {"name": "r²SCAN+rVV10", "program": "dft", "known_error": "On molecular and organic crystals with hydrogen in our tests, none with a Hubbard U, it put 14 formation energies 0.1 eV per atom below their measured enthalpies, and made volumes 5% too small, on average. Its competing phases and elements may have used any of our builds. Put on one zero, their energies agreed within 0.13 meV per atom in nine of ten, but about one magnetic run in fifty ended in another state."}, "notes": ["The hull is built from a list of measured and predicted phases of these elements, in the same method. Most of those were relaxed by a learned potential and then loosely by DFT, which in a few left the potential's cell as it was.", "In our tests the cohesive energies of 22 transition metals missed by 0.4 eV per atom on average, and a compound carries its elements' errors in proportion.", "The formation energy leaves out zero-point energy, which matters with so much hydrogen, and in our tests those of compounds rich in N–H bonds lay 0.06 to 0.19 eV per atom below their measured enthalpies.", "The cohesive energy is relative to free atoms, and not to free molecules.", "An organic compound can lie far above the hull and still keep, since its bonds change only over high barriers.", "The groups are judged by their atoms' distances, and leave out bonds to metals.", "A label such as O1 counts that element's sites, in the structure's order.", "The formation energy is relative to ferromagnetic fcc Co (lower in r²SCAN+rVV10 than its usual form), graphite, O₂ molecules, N₂ molecules and H₂ molecules.", "Our list of phases has no other structure of this formula, so none was compared.", "In a crystal of molecules, the gap in r²SCAN+rVV10 was typically 35 to 45% narrower than by G₀W₀ in our tests."], "structure": {"cell": {"a": 7.778, "c": 18.923}, "sites": [["Co", "4a", 0, 0, -0.0004], ["C", "4a", 0, 0, 0.4471], ["O", "4a", 0, 0, 0.7049], ["O", "8b", 0, 0.3601, 0.8029], ["O", "8b", 0, 0.362, 0.116], ["O", "8b", 0, 0.3624, 0.3841], ["N", "4a", 0, 0, 0.1014], ["N", "4a", 0, 0, 0.5228], ["N", "4a", 0, 0, 0.8982], ["N", "8b", 0, 0.357, 0.6585], ["N", "8b", 0, 0.4143, 0.5928], ["N", "16c", 0.1732, 0.3196, 0.249], ["H", "8b", 0, 0.1004, 0.6742], ["H", "16c", 0.1332, 0.2954, 0.0019], ["H", "16c", 0.157, 0.2375, 0.2905], ["H", "16c", 0.1634, 0.2481, 0.2039]], "relaxed_in": "r²SCAN+rVV10", "before_relaxation": {"source": "a measured one from the Crystallography Open Database", "space_group": "I4_1md", "cell": {"a": 7.893, "c": 19.125}, "sites": [["Co", "4a", 0, 0, 0], ["C", "4a", 0, 0, 0.4436], ["O", "4a", 0, 0, 0.7018], ["O", "8b", 0, 0.3619, 0.7984], ["O", "8b", 0, 0.3642, 0.1166], ["O", "8b", 0, 0.365, 0.3841], ["N", "4a", 0, 0, 0.1015], ["N", "4a", 0, 0, 0.5188], ["N", "4a", 0, 0, 0.8987], ["N", "8b", 0, 0.3582, 0.6559], ["N", "8b", 0, 0.4157, 0.5904], ["N", "16c", 0.1721, 0.3221, 0.2495], ["H", "8b", 0, 0.082, 0.6777], ["H", "16c", 0.1303, 0.2766, 0.0038], ["H", "16c", 0.1537, 0.2503, 0.286], ["H", "16c", 0.1662, 0.2635, 0.2086]]}}, "values": {"formation_energy_eV_per_atom": -0.398, "energy_above_hull_meV_per_atom": 305, "cohesive_energy_eV_per_atom": 3.87, "band_gap_eV": 2.24, "gap_is_direct": false, "least_direct_gap_eV": 2.26, "density_g_per_cm3": 2.04, "volume_Å3_per_atom": 8.42, "magnetic_order": "none", "covalent_groups_of_non_metals_per_formula_unit": {"CN5O2": 1, "H2O": 1, "NO2": 2, "NH3": 4}, "dimensions_of_bonding": 0, "is_polar": true, "nearest_neighbours_Å": {"O–H": 0.97, "N–H": 1.02, "O–N": 1.23, "N–N": 1.32, "C–N": 1.33, "Co–N": 1.92}, "neighbours": {"Co": "6 N (1 at 1.92, 1 at 1.93 and 4 at 1.95 Å) [CoN₆ octahedron]", "C": "3 N (2 at 1.33 and 1 at 1.43 Å)", "O1": "2 H at 0.97 Å (107° apart)", "O2, O3 and O4": "1 N at 1.23 to 1.24 Å", "N1 and N3": "2 O at 1.24 Å (120 to 121° apart) and 1 Co at 1.92 to 1.93 Å", "N2": "2 O at 1.23 Å (125° apart) and 1 C at 1.43 Å", "N4": "1 N at 1.32 Å and 1 C at 1.33 Å (N–N–C 104°)", "N5": "2 N at 1.32 and 1.33 Å (110° apart)", "N6": "3 H at 1.02 Å and 1 Co at 1.95 Å", "H1": "1 O at 0.97 Å, facing 1 N at 2.02 Å (O–H···N 152°)", "H2": "1 N at 1.02 Å, facing 1 O at 2.10 Å (N–H···O 150°)", "H3": "1 N at 1.02 Å, facing 1 N at 2.17 Å (N–H···N 156°)", "H4": "1 N at 1.02 Å, facing 1 O at 2.27 Å (N–H···O 116°)"}, "lowest_mixture_of_other_formulas": [{"formula": "(NH4)2CO3·H2O", "space_group": "Pnma", "share_of_atoms": 0.5, "formation_energy_eV_per_atom": -0.855, "structure_is_from": "OQMD"}, {"formula": "N2", "space_group": "P4_2/mnm", "share_of_atoms": 0.258, "formation_energy_eV_per_atom": -0.047, "structure_is_from": "the Materials Project"}, {"formula": "H2O", "space_group": "R-3", "share_of_atoms": 0.128, "formation_energy_eV_per_atom": -1.067, "structure_is_from": "the Materials Project"}, {"formula": "Co3O4", "space_group": "Fd-3m", "share_of_atoms": 0.069, "formation_energy_eV_per_atom": -1.409, "structure_is_from": "the Materials Project"}, {"formula": "NH3·H2O", "space_group": "Pbca", "share_of_atoms": 0.046, "formation_energy_eV_per_atom": -0.675}], "energy_above_that_mixture_meV_per_atom": 305}, "measured": ["Measured at 133 K: a = 7.893 Å and c = 19.125 Å (Deblitz et al., Inorg. Chem. Front., 2014; COD 4348258). The relaxed volume is 3.9% smaller. In the measured cell, the relaxed fractional coordinates put every atom but H within 0.07 Å of its measured place, and every H within 0.18 Å. A measured place of H is often rough, above all where it was found with X-rays, which hardly see H and put it too near the atom that it is bonded to.", "Measured: volume 8.76 Å³/atom (133 K, diffraction)."], "notes_on_the_results": {"notes": ["DFT reaches this structure both by itself and after a learned potential has taken the relaxation's first steps. No distortion of lower symmetry was looked for, except any that an order of spins or orbitals brings, so the crystal may be unstable against one.", "The strongest bonds, judged by their lengths, form separate CoO₄N₆H₁₂, CO₂N₅ and H₂O groups, and the shortest contact between those is N–H at 2.02 Å. Between atoms other than H it is O–N at 2.83 Å.", "No lower state came from starting with parallel or opposed spins.", "The band gap is indirect, from Γ to the zone-boundary point k = (0.5, 0, 0.5). The least direct gap lies at a point near k = (0.33, 0, 0). Here k is in the reciprocal axes of the conventional cell."]}, "run_times": {"relaxation_and_ground_state": ["The learned potential PET-OMat, first guess at the structure, which DFT may not use (68 atoms): 21 s on 4 vCPUs (AMD EPYC).", "r²SCAN+rVV10 single point, 5 runs (68 atoms, spin-polarised): from 27 s (16 k-points) to 8.2 min (72 k-points, light settings) on 4 vCPUs, summing to 12 min.", "r²SCAN+rVV10 single point, 3 runs (spin-polarised, light settings): from 4 s (68 atoms, 75 k-points) to 6 s (136 atoms, 36 k-points) on one H100 GPU, summing to 14 s.", "r²SCAN+rVV10 single point, 5 runs (light settings): from 5 s (68 atoms, 16 k-points) to 71 s (136 atoms, 36 k-points, spin-polarised) on 16 vCPUs, summing to 3.4 min.", "r²SCAN+rVV10 relaxation (68 atoms, 16 k-points, 11 steps): 7 s on one H100 GPU.", "r²SCAN+rVV10 relaxation (68 atoms, 9 k-points, 9 steps): 47 s on 4 vCPUs (Intel Xeon 6975P-C).", "r²SCAN+rVV10 relaxation, 2 runs (68 atoms): 21 s (16 k-points, 7 steps) and 26 s (75 k-points, 2 steps) on 16 vCPUs (Intel Xeon).", "r²SCAN+rVV10 single point with band energies, 2 runs (68 atoms, 16 k-points): 4 s (bands at 21 k-points) and 4 s (bands at 40 k-points) on one H100 GPU.", "Together these used 1.9 vCPU-hours and 28 s of an H100."]}}